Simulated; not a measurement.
{"material": "amorphous SiO₂/largely crystalline HfO₂ with an oxide layer of 75% Be and 25% Ge", "family": "dipole layers between amorphous silica and largely crystalline hafnia", "design": {"dopant": "Be", "codopant": "Ge", "share": 25}, "added_cations_1e14_per_cm2": {"Be": 5.44, "Ge": 1.81}, "method": "Learned potentials made this structure. NEP89 quenched the two films, and PET-MAD relaxed them, and then, with every mass set to 25 u, melted the middle of the stack at 5000 K, held it at 3200 K for 4.5 ps, cooled it to 1400 K in 9 ps and then to 100 K, and relaxed it. r²SCAN at 500 eV (PAW, Γ point, dipole correction) then relaxed it for up to 12 steps, towards 0.12 eV/Å. Atoms tagged 0 stayed where the potentials put them, and those tagged 2 moved as one body. The undoped stacks' and crystalline oxides' values were calculated beforehand in the DFT code, with the same PAW files. A threshold shift is the vacuum step of a blank, which is the same stack with a layer of HfO₂, less this stack's.", "check_against_measurements": "This method missed its check: for six elements, differences between mean shifts were 0.32 V off, where 0.25 was allowed and predicting no change gives 0.44. That supports a large change's direction, and not its size. The other quantities are unchecked. No measured shift was compared for Be. No measured shift was compared for Ge.", "limits": "There is no silicon channel, gate metal or fixed charge, and the layer was put at the interface by hand. The potentials have no explicit long-range electrostatics. PET-MAD's energies favour large dipoles more than r²SCAN's do, so it probably exaggerates differences between layers. The slab's free faces can set its gap. The melt's height is fixed by an assumed volume for each oxide, which the added thickness mostly repeats.", "note": "This is one small glass. Its step scatters from glass to glass by 0.6 to 1.2 V, depending on the layer, so only the mean of many is a prediction. A state's shares are as the DFT code divides it among the atoms, and another division would give other shares.", "zero_of_the_shifts": "The blank only adds HfO₂ to HfO₂, which should shift nothing, yet its vacuum step lies 0.26 ± 0.05 V from that of the stack with no layer, for an unknown cause. So the zero of these shifts is unsure by about that much, and those from the blank were mostly more negative than the measured ones.", "threshold_shift_of_all_cells_V": {"mean": 0.095, "standard_error": 0.079, "cells": 124, "mean_from_the_stack_with_no_layer": 0.355}, "r2SCAN": {"vacuum_step_hafnia_less_silica_eV": -1.874, "slab_gap_eV": 4.139, "highest_filled_state_shares": {"O": 0.94, "Si": 0.03, "Hf": 0.0, "Be": 0.02, "Ge": 0.0}, "lowest_empty_state_shares": {"O": 0.39, "Si": 0.0, "Hf": 0.61, "Be": 0.0, "Ge": 0.0}, "threshold_shift_V": 1.1, "largest_force_left_eV_per_angstrom": 0.111, "dopants": {"Be": {"effective_coordination_number": 3.29, "oxygen_bond_angstrom": 1.591, "share_of_its_oxygens_on_Si": 0.47, "share_of_its_oxygens_on_Hf": 0.68}, "Ge": {"effective_coordination_number": 4.33, "oxygen_bond_angstrom": 1.787, "share_of_its_oxygens_on_Si": 0.11, "share_of_its_oxygens_on_Hf": 0.78}}, "Si_O_Si_bridges": 42, "oxygens_on_one_Si": 12, "O_O_bonds": 0}, "structure_from_the_learned_potentials": {"cell_angstrom": [10.5, 10.5, 28.0], "elements": "O O O O O O Si O O O O Si O Si O O O O O O Si Si O O O Si O O Si Si O O Si O O O Si Si O O O Si O Si O Si O O O O O Si Si Si O O Si Si O Si O Si O Si O O O Si O O O Si O O O Hf O O O Hf Hf Hf O O O Hf Hf O O O O O O O O O O O Hf O O Hf O Hf O Hf O O Hf Hf O O Hf O O Hf Hf Hf O O O O O Hf Hf Hf O O O O O O Hf O O O Hf Hf O O Hf Hf O O Be O O O Be Be Be O Ge Be Ge Be O O O O O O", "tags": "100011010110110101000100011010111101001101001011100110001101101100100010121122221211212212122221111112212112212121122112222121111212211211122212111111111111111111", "positions_angstrom": [[0.096, 5.104, 12.586], [0.661, 9.747, 8.215], [6.392, 0.08, 5.95], [7.056, 6.276, 7.84], [2.311, 9.527, 14.737], [6.648, 4.491, 9.819], [3.548, 4.322, 8.462], [0.741, 0.285, 13.302], [1.014, 5.761, 5.592], [2.328, 8.623, 10.212], [9.339, 4.847, 17.508], [2.032, 4.522, 5.891], [3.791, 6.822, 11.645], [6.461, 9.269, 10.017], [0.21, 8.219, 6.097], [8.618, 2.033, 9.482], [8.786, 9.761, 6.94], [3.584, 5.433, 9.586], [6.623, 9.384, 8.364], [3.448, 2.837, 9.109], [7.683, 5.137, 8.771], [3.668, 8.364, 11.108], [4.848, 4.446, 7.492], [6.923, 8.059, 6.014], [3.56, 4.6, 5.239], [10.357, 5.916, 9.536], [4.874, 4.299, 11.622], [0.083, 6.417, 8.003], [1.693, 9.937, 9.492], [8.781, 2.547, 7.964], [9.081, 0.846, 11.749], [2.401, 4.51, 11.78], [3.775, 9.006, 14.103], [3.607, 9.202, 12.498], [0.452, 0.403, 5.837], [0.619, 2.552, 11.892], [10.4, 6.648, 6.393], [6.131, 1.59, 6.517], [0.455, 4.438, 9.98], [7.451, 8.289, 14.007], [1.228, 3.154, 5.442], [0.865, 4.093, 11.536], [7.602, 1.926, 7.077], [0.953, 1.858, 6.403], [0.462, 6.885, 10.692], [5.069, 4.354, 5.886], [8.763, 5.851, 9.748], [4.903, 8.85, 10.21], [7.017, 2.569, 11.528], [2.431, 1.623, 7.012], [10.278, 2.245, 7.457], [0.201, 0.977, 11.912], [7.884, 1.411, 10.798], [3.51, 1.493, 8.205], [5.62, 2.829, 5.565], [5.017, 1.381, 7.671], [8.604, 8.596, 15.224], [6.447, 4.072, 11.379], [8.871, 6.285, 5.907], [3.68, 5.278, 11.194], [0.892, 0.273, 10.621], [7.275, 6.494, 6.248], [8.639, 7.638, 16.604], [0.074, 6.738, 12.282], [2.263, 4.556, 7.503], [8.531, 4.134, 7.832], [6.782, 0.308, 10.452], [10.399, 9.663, 6.769], [6.222, 5.468, 5.493], [3.064, 0.186, 9.014], [1.177, 7.458, 13.306], [7.186, 9.444, 6.829], [3.996, 9.114, 18.293], [4.019, 10.268, 22.749], [5.064, 9.818, 14.601], [9.192, 8.398, 18.507], [9.255, 2.622, 20.747], [7.515, 7.828, 22.703], [7.521, 10.271, 22.751], [5.766, 3.869, 22.331], [5.679, 2.782, 18.611], [7.517, 1.211, 21.226], [0.488, 5.447, 15.834], [7.563, 1.57, 19.086], [4.016, 2.576, 22.698], [1.89, 1.009, 15.191], [4.021, 6.456, 21.225], [9.268, 0.092, 20.937], [3.118, 4.837, 14.825], [4.015, 5.019, 22.757], [0.776, 9.24, 18.707], [2.261, 2.615, 20.746], [0.521, 5.015, 22.761], [9.263, 7.869, 20.746], [5.77, 0.093, 20.934], [7.874, 4.869, 15.429], [3.806, 7.489, 14.639], [2.276, 6.604, 17.112], [2.328, 2.474, 18.578], [7.604, 6.851, 19.008], [5.671, 4.25, 17.072], [5.77, 9.121, 22.323], [5.764, 2.619, 20.743], [4.015, 5.267, 17.543], [7.516, 5.02, 22.761], [9.246, 3.123, 18.748], [9.192, 7.359, 12.598], [0.511, 2.573, 22.702], [9.265, 3.87, 22.336], [5.684, 8.114, 18.643], [5.769, 5.34, 20.941], [4.027, 1.474, 19.092], [7.518, 6.459, 21.231], [3.973, 6.656, 19.14], [8.812, 2.964, 14.011], [2.272, 9.118, 22.324], [0.522, 6.453, 21.228], [9.767, 3.683, 15.531], [1.064, 2.852, 15.07], [2.277, 7.865, 20.739], [7.51, 2.577, 22.704], [4.025, 7.826, 22.697], [9.269, 5.343, 20.949], [2.383, 8.093, 18.655], [4.018, 1.207, 21.224], [2.161, 6.449, 14.89], [0.332, 6.769, 18.87], [9.49, 10.228, 17.615], [0.418, 1.518, 19.134], [0.526, 7.824, 22.695], [5.919, 1.604, 16.875], [2.269, 5.337, 20.939], [9.269, 9.122, 22.329], [5.933, 2.843, 14.437], [4.035, 3.99, 19.047], [0.519, 10.264, 22.754], [7.315, 5.523, 17.331], [7.696, 0.601, 17.278], [7.24, 9.387, 18.4], [2.266, 0.089, 20.935], [0.517, 1.205, 21.228], [2.267, 3.869, 22.331], [1.643, 0.903, 17.137], [5.77, 7.868, 20.739], [0.461, 0.22, 18.103], [7.148, 4.845, 12.635], [10.095, 8.96, 14.843], [7.408, 4.064, 18.822], [0.804, 9.178, 13.906], [7.864, 7.977, 12.394], [2.679, 3.479, 15.435], [5.653, 6.771, 17.167], [7.268, 3.829, 14.078], [6.492, 9.409, 14.609], [0.572, 5.494, 17.642], [5.167, 2.1, 15.505], [7.285, 8.354, 11.037], [9.035, 2.3, 16.892], [0.776, 4.027, 18.673], [2.704, 3.732, 17.006], [7.616, 9.927, 15.61], [3.556, 2.017, 15.237]]}, "structure_after_r2SCAN": {"cell_angstrom": [10.5, 10.5, 28.0], "elements": "O O O O O O Si O O O O Si O Si O O O O O O Si Si O O O Si O O Si Si O O Si O O O Si Si O O O Si O Si O Si O O O O O Si Si Si O O Si Si O Si O Si O Si O O O Si O O O Si O O O Hf O O O Hf Hf Hf O O O Hf Hf O O O O O O O O O O O Hf O O Hf O Hf O Hf O O Hf Hf O O Hf O O Hf Hf Hf O O O O O Hf Hf Hf O O O O O O Hf O O O Hf Hf O O Hf Hf O O Be O O O Be Be Be O Ge Be Ge Be O O O O O O", "tags": "100011010110110101000100011010111101001101001011100110001101101100100010121122221211212212122221111112212112212121122112222121111212211211122212111111111111111111", "positions_angstrom": [[0.251, 5.38, 12.597], [0.661, 9.747, 8.215], [6.392, 0.08, 5.95], [7.056, 6.276, 7.84], [2.295, 9.856, 14.631], [6.581, 4.437, 9.691], [3.548, 4.322, 8.462], [0.775, 0.563, 13.154], [1.014, 5.761, 5.592], [2.264, 8.697, 10.249], [9.299, 5.4, 17.2], [2.032, 4.522, 5.891], [3.637, 6.87, 11.671], [6.433, 9.284, 9.989], [0.21, 8.219, 6.097], [8.593, 2.029, 9.477], [8.786, 9.761, 6.94], [3.577, 5.46, 9.574], [6.623, 9.384, 8.364], [3.448, 2.837, 9.109], [7.683, 5.137, 8.771], [3.623, 8.419, 11.1], [4.848, 4.446, 7.492], [6.923, 8.059, 6.014], [3.56, 4.6, 5.239], [10.284, 6.046, 9.535], [4.875, 4.38, 11.598], [0.083, 6.417, 8.003], [1.666, 9.998, 9.482], [8.781, 2.547, 7.964], [9.02, 0.887, 11.726], [2.432, 4.44, 11.742], [3.766, 9.321, 14.044], [3.63, 9.348, 12.428], [0.452, 0.403, 5.837], [0.417, 2.751, 11.789], [10.4, 6.648, 6.393], [6.131, 1.59, 6.517], [0.487, 4.652, 9.997], [7.359, 8.687, 13.798], [1.228, 3.154, 5.442], [0.86, 4.261, 11.529], [7.602, 1.926, 7.077], [0.953, 1.858, 6.403], [0.245, 7.149, 10.63], [5.069, 4.354, 5.886], [8.708, 5.857, 9.779], [4.893, 8.79, 10.196], [6.969, 2.622, 11.492], [2.431, 1.623, 7.012], [10.278, 2.245, 7.457], [0.128, 1.16, 11.78], [7.811, 1.441, 10.776], [3.51, 1.493, 8.205], [5.62, 2.829, 5.565], [5.017, 1.381, 7.671], [8.541, 9.023, 14.967], [6.416, 4.121, 11.262], [8.871, 6.285, 5.907], [3.653, 5.318, 11.184], [0.848, 0.442, 10.519], [7.275, 6.494, 6.248], [8.541, 8.086, 16.351], [-0.014, 6.99, 12.227], [2.263, 4.556, 7.503], [8.531, 4.134, 7.832], [6.702, 0.332, 10.458], [10.399, 9.663, 6.769], [6.222, 5.468, 5.493], [3.064, 0.186, 9.014], [1.102, 7.88, 13.088], [7.186, 9.444, 6.829], [3.927, 9.658, 17.91], [3.95, 10.862, 22.402], [5.021, 10.213, 14.475], [9.13, 8.933, 18.219], [9.186, 3.216, 20.401], [7.446, 8.422, 22.357], [7.452, 10.865, 22.405], [5.697, 4.463, 21.985], [5.638, 3.335, 18.259], [7.449, 1.805, 20.88], [0.452, 5.922, 15.506], [7.511, 2.127, 18.747], [3.948, 3.169, 22.352], [1.883, 1.397, 14.914], [3.952, 7.05, 20.879], [9.199, 0.686, 20.591], [3.076, 5.202, 14.439], [3.947, 5.613, 22.41], [0.722, 9.774, 18.41], [2.192, 3.209, 20.4], [0.452, 5.609, 22.415], [9.194, 8.463, 20.399], [5.701, 0.686, 20.588], [7.862, 5.322, 15.124], [3.808, 7.828, 14.637], [2.183, 7.044, 16.818], [2.267, 2.991, 18.228], [7.53, 7.405, 18.706], [5.634, 4.778, 16.716], [5.702, 9.715, 21.977], [5.695, 3.213, 20.397], [3.99, 5.788, 17.216], [7.447, 5.614, 22.414], [9.2, 3.68, 18.41], [9.056, 7.356, 12.718], [0.442, 3.167, 22.355], [9.196, 4.464, 21.989], [5.617, 8.663, 18.298], [5.701, 5.934, 20.595], [3.973, 2.041, 18.757], [7.449, 7.053, 20.885], [3.914, 7.239, 18.798], [8.811, 3.336, 13.778], [2.203, 9.712, 21.978], [0.453, 7.047, 20.882], [9.797, 4.141, 15.214], [1.062, 3.246, 14.786], [2.208, 8.458, 20.393], [7.442, 3.171, 22.358], [3.956, 8.42, 22.35], [9.201, 5.937, 20.602], [2.33, 8.637, 18.292], [3.949, 1.8, 20.877], [2.13, 6.797, 14.572], [0.252, 7.314, 18.549], [9.442, 10.74, 17.296], [0.339, 2.065, 18.795], [0.458, 8.418, 22.349], [5.868, 2.096, 16.578], [2.201, 5.931, 20.592], [9.2, 9.716, 21.982], [5.93, 3.222, 14.164], [4.019, 4.577, 18.734], [0.45, 10.858, 22.408], [7.28, 6.066, 16.993], [7.664, 1.127, 16.955], [7.179, 9.936, 18.082], [2.197, 0.683, 20.589], [0.448, 1.799, 20.882], [2.198, 4.463, 21.985], [1.608, 1.38, 16.855], [5.702, 8.462, 20.393], [0.401, 0.739, 17.796], [7.194, 5.065, 12.331], [10.042, 9.339, 14.621], [7.358, 4.616, 18.479], [0.802, 9.51, 13.757], [7.808, 8.087, 12.338], [2.672, 3.861, 15.105], [5.614, 7.298, 16.858], [7.271, 4.204, 13.862], [6.459, 9.86, 14.366], [0.518, 6.048, 17.315], [5.119, 2.508, 15.206], [7.334, 8.377, 10.938], [9.018, 2.811, 16.585], [0.755, 4.557, 18.29], [2.752, 4.165, 16.663], [7.605, 10.404, 15.308], [3.539, 2.402, 14.913]]}, "run_times": ["melt and quench of 2 cells with the learned potential PET-MAD, 64 runs (162 atoms): 2,275 to 5,627 s each on 4 vCPUs (AMD EPYC, Intel Xeon).", "r²SCAN relaxation, 128 runs (162 atoms): 109 to 960 s each on 16 vCPUs (AMD EPYC, Intel Xeon).", "HSE06 single point, 4 runs (162 atoms): 334 to 816 s each on 16 vCPUs (AMD EPYC, Intel Xeon)."]}